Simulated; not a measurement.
{"material": "Hf0.5Zr0.5O2 with Ga on 6.25% of the cation sites and compensating vacancies on 1.56% of the O sites, as a (111) film at 0% biaxial strain", "wanted": "its permittivity, stiffness and piezoelectric constants", "series": ["Hf0.5Zr0.5O2 with 2 X on cation sites and 1 anion vacancy, in a cell of 32 formula units, as a (111) film at 0% strain: the element X changes", "Fluorite oxides with 2 Ga on cation sites and 1 anion vacancy, in a cell of 32 formula units, as a (111) film at 0% strain: the host changes", "Hf0.5Zr0.5O2 with 2n Ga on cation sites and n anion vacancies, in a cell of 32 formula units, as a (111) film at 0% strain: the number n changes", "Hf0.5Zr0.5O2 with 2 Ga on cation sites and 1 anion vacancy, in a cell of 32 formula units, as a (111) film: the strain changes"], "method": "Plane-wave PAW DFT in our DFT code, at 0 K, in a neutral periodic cell of 32 formula units, Hf15Zr15Ga2O63, with a smooth cutoff centred at 570 eV (510 in HSE06). Structures were searched with the learned potential PET-MAD, and relaxed on the forces of r²SCAN+rVV10. The cations are in one fixed quasi-random arrangement. Vacancies and guest anions are on the lowest sites that a search of each stress-free phase found. The search for the tetragonal phase leans against forms in which Hf and Zr lose their eighth bond, so such a form can lie lower. The film is a bulk cell with no surfaces, whose plane is held at this strain from the same composition's stress-free polar phase (positive is tensile). It can stretch and shear out of that plane. The other phases are clamped to that plane, each in the lowest of the orientations that fit it best. One that wasn't found may last in an orientation that fits less well. Values in r²SCAN, PBEsol and LDA are each relaxed again in that functional, on its own lattice. Gaps are between the last filled and the first empty level on four k-points that include Γ, after a search for lower electronic states, and HSE06's are on the r²SCAN+rVV10 structures. Optical permittivities and Born charges are by perturbation theory, on k-points that our DFT code refines. The ions' harmonic response, the stiffness and the Berry phases are by finite differences on the k-point (¼, ¼, ¼).", "definitions": "Permittivities are relative and at fixed strain, stiffnesses are at fixed field, and piezoelectric constants are the proper ones. All are those of one domain, with no part from moving walls, hopping defects or a change of phase. Axes 1, 2 and 3 are x, y and z, which lie along or near each cell's a, b and c. In the polar phase a is the long axis, and c points along the polarisation as counted from the fluorite structure. The tetragonal phase has a cell like the fluorite's, and its fourfold axis is that of its largest shift, which is usually a. d33f is along the normal of the film, with the plane across it clamped. A mean is a third of the trace. Stiffnesses are the slopes of the stress in the strained state, and C13 is that of σ3. The effective polar frequency is that at which one vibration with all the Born charges' strength would give the ions' part of the permittivity. The shifts are means along axis 3, for a field or a strain along it, and linearity is tested only there. Coordinations are Hoppe's effective ones.", "known_errors": ["Mean errors of r²SCAN+rVV10 against measurements at room temperature, with marks that were set beforehand: monoclinic and polar fluorites' static permittivity, 17% on 4 values (mark 25%); bulk yttria-stabilised zirconia's static permittivity, 21% on 4 values (mark 20%) and 44% on 1 change with doping, which misses; doped tetragonal and cubic films' static permittivity, 41% on 6 values (mark 25%), which misses; yttria-stabilised zirconia's optical permittivity, 9% on 1 value (mark 10%).", "For HfO2 and its alloys alone, the sizes were off by these amounts: static permittivity −31 to +145% (8 values).", "For ZrO2 and its alloys alone, the sizes were off by these amounts: static permittivity −11 to +27% (6 values); optical permittivity +9% (1 value).", "Laboratories differ by up to about half on these permittivities. Stiffnesses, piezoelectric constants, strained films and uncompensated vacancies weren't checked against measurements.", "Against denser k-meshes, in one or two doped cells, the semilocal permittivities, stiffnesses and e33 moved by 0.2% at most, and the shears' e by under 2%, but the one k-point splits tetragonal HfO2's two equal principal values by up to 6%.", "In 16 polar cells VASP, along our DFT code's patterns of shifts, differed on average by 2.9% in the ions' part of ε33, 3.7% in e33 and 0.6% in C33.", "In 3 doped hafnias, the standard deviation between two or three quasi-random arrangements was 0 to 2% in the monoclinic phase's mean static permittivity, 1 to 5% in the polar one's, 18 to 39% in the tetragonal one's and 7 to 43% in e33.", "In 5 doped zirconias, the standard deviation between two or three quasi-random arrangements was 0 to 1% in the monoclinic phase's mean static permittivity, 1 to 10% in the polar one's, 2 to 7% in the tetragonal one's and 3 to 32% in e33."], "doubts": ["Some of these results are doubtful; see the notes after them."], "phases": {"polar orthorhombic (Pca2₁)": {"mean_static_permittivity": {"r²SCAN+rVV10": 24.5, "r²SCAN": 25.2, "PBEsol": 25.8, "LDA": 24.7}, "static_permittivity_normal_to_the_film": {"r²SCAN+rVV10": 25.4, "r²SCAN": 26.2, "PBEsol": 26.7, "LDA": 25.5}, "static_permittivity_11_22_33": {"r²SCAN+rVV10": [20.2, 25.2, 28.2], "r²SCAN": [20.5, 26.3, 28.8], "PBEsol": [21.4, 26.8, 29.0], "LDA": [20.5, 25.4, 28.3]}, "mean_optical_permittivity": {"r²SCAN+rVV10": 4.83, "r²SCAN": 4.81, "PBEsol": 5.26, "LDA": 5.27}, "e33_C_per_m2": {"r²SCAN+rVV10": -1.29, "r²SCAN": -1.18, "PBEsol": -1.23, "LDA": -1.29}, "e31_C_per_m2": {"r²SCAN+rVV10": -1.49, "r²SCAN": -1.85, "PBEsol": -1.37, "LDA": -0.76}, "e32_C_per_m2": {"r²SCAN+rVV10": -1.61, "r²SCAN": -1.62, "PBEsol": -1.54, "LDA": -1.42}, "e15_C_per_m2": {"r²SCAN+rVV10": -0.23, "r²SCAN": -0.31, "PBEsol": -0.24, "LDA": -0.11}, "e24_C_per_m2": {"r²SCAN+rVV10": 0.88, "r²SCAN": 0.87, "PBEsol": 0.91, "LDA": 0.99}, "d33f_pm_per_V": {"r²SCAN+rVV10": -3.23, "r²SCAN": -4.04, "PBEsol": -3.04, "LDA": -2.08}, "C11_C22_C33_GPa": {"r²SCAN+rVV10": [339, 392, 397], "r²SCAN": [315, 387, 395], "PBEsol": [330, 375, 380], "LDA": [364, 399, 398]}, "C23_C13_C12_GPa": {"r²SCAN+rVV10": [133, 105, 135], "r²SCAN": [131, 96, 123], "PBEsol": [130, 106, 133], "LDA": [140, 122, 153]}, "C44_C55_C66_GPa": {"r²SCAN+rVV10": [76, 69, 108], "r²SCAN": [75, 63, 102], "PBEsol": [70, 65, 103], "LDA": [73, 72, 111]}, "gap_eV": {"r²SCAN+rVV10": 4.02, "r²SCAN": 4.04, "PBEsol": 3.57, "LDA": 3.59, "HSE06": 5.14}, "lattice_constants_A": {"r²SCAN+rVV10": [5.244, 5.028, 5.054], "r²SCAN": [5.265, 5.038, 5.069], "PBEsol": [5.237, 5.022, 5.048], "LDA": [5.185, 4.987, 5.006]}, "what_explains_them_in_r²SCAN+rVV10": {"volume_per_cation_site_A3": 33.32, "density_g_per_cm3": 8.088, "by_element": {"Ga": {"coordination": 5.0, "bond_A": 1.963, "bader_charge_e": 2.01, "mean_born_charge_e": 3.49, "shift_against_O_pm_per_MV_per_cm": 0.97, "shift_against_O_pm_per_percent_of_strain": -1.47}, "Hf": {"coordination": 6.7, "bond_A": 2.127, "bader_charge_e": 2.73, "mean_born_charge_e": 5.21, "shift_against_O_pm_per_MV_per_cm": 0.97, "shift_against_O_pm_per_percent_of_strain": -0.88}, "Zr": {"coordination": 6.5, "bond_A": 2.135, "bader_charge_e": 2.69, "mean_born_charge_e": 5.3, "shift_against_O_pm_per_MV_per_cm": 1.01, "shift_against_O_pm_per_percent_of_strain": -0.99}, "O": {"coordination": 3.3, "bond_A": 2.121, "bader_charge_e": -1.35, "mean_born_charge_e": -2.61}}, "mean_stress_in_the_plane_GPa": -0.2, "anions'_mean_polar_shift_A": 0.247, "vacancies'_and_guest_anions'_sites": [{"what": "anion vacancy", "bonded_sites": ["Ga", "Zr", "Zr"], "nearest_dopant_A": 2.1}], "effective_polar_frequency_per_cm": 292, "ions'_part_of_the_permittivity_33": {"linear": 23.4, "between fields of ±1 MV/cm": 23.4}, "with_the_ions_clamped": {"e33_C_per_m2": 0.58, "C33_GPa": 444}, "ions'_part_of_e33_C_per_m2": {"linear": -1.87, "between strains of ±0.5%": -1.87}}}, "tetragonal (P4₂/nmc)": {"orientation": "It has its fourfold axis at about 55° to the film's normal.", "mean_static_permittivity": {"r²SCAN+rVV10": 49.3, "r²SCAN": 50.2, "PBEsol": 54.1, "LDA": 41.5}, "static_permittivity_normal_to_the_film": {"r²SCAN+rVV10": 50.0, "r²SCAN": 45.3, "PBEsol": 57.3, "LDA": 39.9}, "static_permittivity's_principal_values": {"r²SCAN+rVV10": [19.1, 62.0, 66.9], "r²SCAN": [19.3, 58.7, 72.4], "PBEsol": [20.4, 66.7, 75.1], "LDA": [19.9, 52.1, 52.6]}, "mean_optical_permittivity": {"r²SCAN+rVV10": 4.85, "r²SCAN": 4.82, "PBEsol": 5.28, "LDA": 5.32}, "gap_eV": {"r²SCAN+rVV10": 4.65, "r²SCAN": 4.65, "PBEsol": 4.14, "LDA": 4.15, "HSE06": 5.79}, "lattice_constants_A": {"r²SCAN+rVV10": [5.192, 5.056, 5.067], "r²SCAN": [5.216, 5.067, 5.079], "PBEsol": [5.178, 5.051, 5.061], "LDA": [5.114, 5.008, 5.018]}, "share_of_Hf_and_Zr_with_eight_bonds_of_those_that_vacancies_allow": {"r²SCAN+rVV10": 0.69, "r²SCAN": 0.69, "PBEsol": 0.69, "LDA": 0.95}, "what_explains_them_in_r²SCAN+rVV10": {"angles_deg": [89.6, 90.5, 90.3], "volume_per_cation_site_A3": 33.25, "density_g_per_cm3": 8.105, "by_element": {"Ga": {"coordination": 4.0, "bond_A": 1.892, "bader_charge_e": 1.99, "mean_born_charge_e": 3.29, "shift_against_O_pm_per_MV_per_cm": 2.04}, "Hf": {"coordination": 6.3, "bond_A": 2.122, "bader_charge_e": 2.73, "mean_born_charge_e": 5.22, "shift_against_O_pm_per_MV_per_cm": 3.59}, "Zr": {"coordination": 6.5, "bond_A": 2.147, "bader_charge_e": 2.7, "mean_born_charge_e": 5.35, "shift_against_O_pm_per_MV_per_cm": 3.86}, "O": {"coordination": 3.1, "bond_A": 2.117, "bader_charge_e": -1.35, "mean_born_charge_e": -2.62}}, "mean_stress_in_the_plane_GPa": 0.7, "anions'_mean_tetragonal_shift_along_a_b_c_A": [0.29, 0.0, 0.04], "vacancies'_and_guest_anions'_sites": [{"what": "anion vacancy", "bonded_sites": ["Ga", "Hf", "Hf", "Hf"], "nearest_dopant_A": 2.4}], "effective_polar_frequency_per_cm": 194, "ions'_part_of_the_permittivity_33": {"linear": 61.6, "between fields of ±1 MV/cm": 85.1}}}, "monoclinic (P2₁/c)": {"not_found": "It relaxed to a structure nearer to the Pbcn phase. It ended 0.33 Å rms from the pure Pbcn phase, with 1 atom over 0.7 Å from its sites, and 49% of the way to the monoclinic phase."}}, "r²SCAN+rVV10_structure_of_the_polar_phase": {"cell_A": [[10.489, 0.002, -0.012], [0.002, 10.056, -0.012], [0.002, 0.002, 10.108]], "fractional_positions": {"Ga": "0.0009 0.9956 0.9924; 0.7754 0.5048 0.7332", "Hf": "0.9849 0.9920 0.4989; 0.0165 0.7649 0.2429; 0.9867 0.4931 0.4980; 0.0064 0.2562 0.7519; 0.7343 0.7568 0.5011; 0.7373 0.2646 0.5103; 0.5153 0.7514 0.7491; 0.5177 0.7530 0.2490; 0.4770 0.4902 0.0038; 0.4853 0.4912 0.5043; 0.5103 0.2583 0.7501; 0.2692 0.9902 0.2513; 0.2362 0.7575 0.0015; 0.2329 0.7586 0.5004; 0.2295 0.2534 0.0008", "Zr": "0.0132 0.7602 0.7524; 0.9798 0.4925 0.9962; 0.0166 0.2544 0.2506; 0.7651 0.9906 0.7527; 0.7583 0.9876 0.2572; 0.7367 0.7502 0.9884; 0.7671 0.4912 0.2541; 0.7279 0.2735 0.9851; 0.4900 0.9895 0.0023; 0.4852 0.9913 0.5039; 0.5212 0.2577 0.2561; 0.2645 0.9901 0.7547; 0.2600 0.4925 0.7503; 0.2645 0.4894 0.2539; 0.2343 0.2572 0.5038", "O": "0.8632 0.8530 0.8671; 0.8847 0.8579 0.6192; 0.8637 0.8518 0.3692; 0.8953 0.9013 0.1160; 0.9308 0.5946 0.8204; 0.8190 0.5910 0.5666; 0.9368 0.5917 0.3177; 0.8184 0.5937 0.0785; 0.8499 0.3730 0.8618; 0.8888 0.3576 0.6201; 0.8670 0.3556 0.3738; 0.8800 0.3429 0.1164; 0.9159 0.1058 0.8606; 0.8236 0.0972 0.5842; 0.9278 0.0912 0.3236; 0.6137 0.8867 0.8731; 0.6348 0.8935 0.6249; 0.6160 0.8918 0.3745; 0.6445 0.8814 0.1242; 0.6810 0.6465 0.8158; 0.5661 0.6616 0.5680; 0.6829 0.6571 0.3239; 0.5651 0.6551 0.0701; 0.5944 0.3783 0.8878; 0.6394 0.3998 0.6388; 0.6181 0.3929 0.3831; 0.6316 0.3949 0.1289; 0.6741 0.1540 0.8236; 0.5689 0.1627 0.5737; 0.6866 0.1575 0.3346; 0.6069 0.1368 0.0889; 0.3660 0.8537 0.8768; 0.3837 0.8534 0.6266; 0.3662 0.8540 0.3754; 0.3930 0.8561 0.1255; 0.4295 0.5885 0.8229; 0.3174 0.5902 0.5693; 0.4347 0.5870 0.3213; 0.3125 0.5885 0.0742; 0.3526 0.3561 0.8756; 0.3843 0.3575 0.6265; 0.3686 0.3537 0.3782; 0.3851 0.3493 0.1260; 0.4303 0.0924 0.8284; 0.3203 0.0911 0.5761; 0.4364 0.0889 0.3227; 0.3260 0.0927 0.0745; 0.1128 0.8978 0.8826; 0.1344 0.8945 0.6262; 0.1143 0.8944 0.3762; 0.1496 0.8834 0.1321; 0.1814 0.6613 0.8236; 0.0694 0.6582 0.5726; 0.1809 0.6601 0.3207; 0.0616 0.6628 0.0670; 0.1049 0.3878 0.8747; 0.1322 0.3918 0.6258; 0.1174 0.3922 0.3759; 0.1326 0.3898 0.1241; 0.1755 0.1564 0.8232; 0.0671 0.1547 0.5782; 0.1829 0.1554 0.3261; 0.0680 0.1458 0.0778"}}, "notes_on_the_results": {"doubts": ["In r²SCAN+rVV10, r²SCAN and PBEsol the tetragonal cell has distorted with the cell's own period, and only 69% of the Hf and Zr that could have eight bonds keep them. That can halve its permittivity. The other methods are in a less distorted form.", "The tetragonal phase's ions don't respond linearly to fields of ±1 MV/cm in r²SCAN+rVV10, so its linear values may hold only for much smaller ones."]}, "run_times": ["one phase's search with PET-MAD, and its r²SCAN+rVV10 relaxations in our DFT code, 3 runs (95 atoms): 739 to 1,021 s each on 4 vCPUs (AMD EPYC).", "one phase's search with PET-MAD, and its r²SCAN+rVV10 relaxations in our DFT code, 3 runs (95 atoms): 730 to 1,269 s each on 8 vCPUs (AMD EPYC).", "one phase's r²SCAN+rVV10 relaxations in our DFT code as a clamped film, with starts and steps from PET-MAD, 3 runs (95 atoms): 187 to 753 s each on 8 vCPUs (AMD EPYC).", "r²SCAN+rVV10 relaxations and responses to fields and strains, for 2 phases, in our DFT code (95 atoms): 2,494 s on 16 vCPUs (AMD EPYC).", "the phases relaxed again in r²SCAN, in our DFT code, with steps from PET-MAD (95 atoms): 151 s on 8 vCPUs (AMD EPYC).", "r²SCAN relaxations and responses to fields and strains, for 2 phases, in our DFT code (95 atoms): 1,498 s on 16 vCPUs (AMD EPYC).", "the phases relaxed again in PBEsol, in our DFT code, with steps from PET-MAD (95 atoms): 142 s on 8 vCPUs (AMD EPYC).", "PBEsol relaxations and responses to fields and strains, for 2 phases, in our DFT code (95 atoms): 773 s on 16 vCPUs (AMD EPYC).", "the phases relaxed again in LDA, in our DFT code, with steps from PET-MAD (95 atoms): 194 s on 8 vCPUs (AMD EPYC).", "LDA relaxations and responses to fields and strains, for 2 phases, in our DFT code (95 atoms): 947 s on 16 vCPUs (AMD EPYC).", "HSE06 single points in our DFT code, with a search for lower electronic states (95 atoms): 19 s on one H200."]}